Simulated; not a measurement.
{"formula": "AgZn6Ga12", "space_group": "R-3", "property": "electric field gradients and quadrupole couplings", "method": {"name": "r²SCAN", "program": "dft", "known_error": "In our tests on 74 crystals, 83 quadrupole couplings of various elements lay typically 10% from the measured ones, and within 25% four times in five, though small ones can be far off."}, "notes": ["The gradients are for atoms at rest. Vzz is the tensor's principal value of largest size. A coupling is the size of eQVzz/h, for the isotope's tabulated quadrupole moment Q (Stone, IAEA, INDC(NDS)-0833, 2021). A site's number counts its element's sites in the structure's order."], "caution": "Some of these results are doubtful; see the notes after them.", "structure": {"cell": {"a": 10.783, "c": 9.988}, "sites": [["Ag", "3a", 0, 0, 0], ["Zn", "18f", 0.0317, 0.1553, 0.6916], ["Ga", "18f", 0.0578, 0.2663, 0.4341], ["Ga", "18f", 0.071, 0.4684, 0.5986]], "relaxed_in": "r²SCAN", "starting_structure": "a calculated one from the Alexandria database"}, "values": {"sites": {"Ag": {"Vzz_1e21_V_per_m2": 8.55, "asymmetry": 0.0}, "Zn": {"Vzz_1e21_V_per_m2": 2.92, "asymmetry": 0.67, "isotope": "67Zn", "quadrupole_coupling_size_MHz": 8.62, "highest_NQR_line_MHz": 2.41}, "Ga1": {"Vzz_1e21_V_per_m2": -3.97, "asymmetry": 0.22, "Vzz_axis": "towards a neighbouring Ga", "isotope": "69Ga", "quadrupole_coupling_size_MHz": 16.4, "highest_NQR_line_MHz": 8.27}, "Ga2": {"Vzz_1e21_V_per_m2": 3.46, "asymmetry": 0.9, "Vzz_axis": "at 89° to its shortest bond (to Zn)", "isotope": "69Ga", "quadrupole_coupling_size_MHz": 14.3, "highest_NQR_line_MHz": 8.07}}}, "ground_state": {"method": "r²SCAN", "program": "dft", "energy_above_hull_meV_per_atom": 76, "magnetic_order": "none"}, "notes_on_the_results": {"notes": ["By Löwdin's projections, Ga1's p orbital along the axis of Vzz holds 0.90 electrons, and the two across it 0.73 each on average; Ga2's p orbital along the axis of Vzz holds 0.66 electrons, and the two across it 0.78 each on average. These counts move charge from anions to cations, so they compare only between sites with like neighbours, and to about 0.03 electron. In our tests an imbalance of under 0.2 electron followed the gradient poorly.", "At Ag and Zn, a coarser mesh of k-points may change the gradient by up to a quarter, or by 0.04 × 10²¹ V/m² where it is small.", "Where the asymmetry is near 1, Vzz's sign and axis say little."]}, "run_times": {"this_property": ["r²SCAN single point with electric field gradients, 2 runs (19 atoms): 25 s (275 k-points) and 46 s (540 k-points) on 16 vCPUs (Intel Xeon).", "r²SCAN single point (19 atoms, 275 k-points): 33 s on 16 vCPUs (Intel Xeon).", "Together these used 28 vCPU-minutes."]}}